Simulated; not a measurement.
{"formula": "CaIn2F8", "space_group": "C2/m", "property": "lattice thermal conductivity", "of": {"temperature_K": 300}, "method": {"name": "the phonons' Boltzmann equation with three-phonon, four-phonon and isotope scattering, and wave-like tunnelling between branches, on forces from r²SCAN", "program": "The DFT code, phono3py 4.13 and FourPhonon 1.3, with our own scripts for the force constants", "known_error": "In our test of r²SCAN near 300 K on 7 crystals with such strongly damped phonons, it was typically a factor of 1.4 from the measured value, and mostly too low."}, "notes": ["The crystal is taken as perfectly ordered, and any mixing of its elements on one kind of site, as in a solid solution, would usually lower the conductivity, and greatly if their masses differ widely.", "The conductivity is a mean over directions, for the perfect lattice as it is at 0 K, whether or not that survives to this temperature.", "The force constants were fitted to the forces in 128 randomly displaced supercells, with Born charges found by perturbation theory with r²SCAN.", "The strongest bonds set the cubic forces' share, which says little of a loosely held atom.", "The carriers' medians are weighted by the heat that each mode carries, and that of the free path needn't be the product of the other two. These medians follow whichever modes still carry the heat, so more scattering can raise them.", "Branches are counted from the lowest at each wavevector.", "The phonons' mesh has 630 wavevectors, and a listed mode's share of the heat is that of all its equivalent wavevectors together. The modes nearest Γ also stand for the longer waves that the mesh misses, so their shares, and those of the lowest frequencies, depend on the mesh. The four-phonon rates are sampled at random, so the lifetime and share of a mode that is scattered mostly that way can be far off.", "Tunnelling between branches is in the conductivity, and is left out of the shares of the heat and of the medians.", "An element's sites are numbered in the order in which the structure lists them.", "Wavevectors q are in the reciprocal axes of the conventional cell.", "The remaining notes are on the crystal's structure and ground state.", "The gap of a halide in r²SCAN is typically 25 to 35% too narrow, by our tests."], "caution": "Some of these results are doubtful; see the notes after them.", "values": {"conductivity_W_per_m_K": 2.3, "conductivity_by_axis_W_per_m_K": {"a": 2.7, "b": 2.5, "c": 1.9}, "principal_conductivities_W_per_m_K": [1.6, 2.5, 2.8], "isotopically_pure_conductivity_W_per_m_K": 2.3, "conductivity_in_100_nm_grains_W_per_m_K": 2.0, "conductivity_by_axis_within_one_100_nm_grain_W_per_m_K": {"a": 2.3, "b": 2.2, "c": 1.7}, "frequency_below_which_heat_is_carried_in_100_nm_grains_cm-1": {"50%": 55, "90%": 223}, "percent_of_heat_by_the_lowest_three_branches_in_100_nm_grains": 63, "lattice_thermal_diffusivity_mm2_per_s": 0.94, "isochoric_heat_capacity_MJ_per_m3_K": 2.45, "heat_carriers": {"median_free_path_nm": 8.7, "median_speed_km_per_s": 2.5, "median_lifetime_ps": 3.0, "percent_of_heat_capacity_that_carries_half_the_heat": 1.3}, "frequency_below_which_heat_is_carried_cm-1": {"50%": 49, "90%": 196}, "percent_of_heat_by_frequency_cm-1": {"0 to 50": 52, "50 to 100": 22, "100 to 150": 11, "150 to 200": 5, "200 to 250": 3, "250 to 300": 1, "300 to 350": 2, "over 350": 4}, "percent_of_heat_by_branch": {"1": 31, "2": 26, "3": 11, "4": 3, "5": 2, "6": 4, "7 to 33": 22}, "modes_that_carry_the_most_heat": [{"branch": 2, "at": "q = (0, 0, 1/9)", "equivalent_wavevectors": 2, "frequency_cm-1": 22, "speed_km_per_s": 5.3, "lifetime_ps": 15, "percent_of_heat": 3.2}, {"branch": 1, "at": "q = (0, 1/7, 1/9)", "equivalent_wavevectors": 4, "frequency_cm-1": 25, "speed_km_per_s": 4.4, "lifetime_ps": 12, "percent_of_heat": 3.1}, {"branch": 3, "at": "q = (0, 1/7, 0)", "equivalent_wavevectors": 2, "frequency_cm-1": 43, "speed_km_per_s": 5.8, "lifetime_ps": 6.2, "percent_of_heat": 1.7}, {"branch": 3, "at": "q = (0, 0, 1/9)", "equivalent_wavevectors": 2, "frequency_cm-1": 29, "speed_km_per_s": 4.6, "lifetime_ps": 11, "percent_of_heat": 1.7}, {"branch": 2, "at": "q = (0, 1/7, 1/9)", "equivalent_wavevectors": 4, "frequency_cm-1": 29, "speed_km_per_s": 2.8, "lifetime_ps": 16, "percent_of_heat": 1.7}, {"branch": 1, "at": "q = (0, 0, 1/9)", "equivalent_wavevectors": 2, "frequency_cm-1": 14, "speed_km_per_s": 2.2, "lifetime_ps": 42, "percent_of_heat": 1.6}, {"branch": 1, "at": "q = (1/5, 0, 0)", "equivalent_wavevectors": 2, "frequency_cm-1": 19, "speed_km_per_s": 2.5, "lifetime_ps": 28, "percent_of_heat": 1.5}, {"branch": 1, "at": "q = (1/5, 0, 1/9)", "equivalent_wavevectors": 2, "frequency_cm-1": 21, "speed_km_per_s": 4.2, "lifetime_ps": 13, "percent_of_heat": 1.5}], "heat_capacity_weighted_anharmonic_linewidth_percent_of_frequency": 5.5, "cubic_forces_at_classical_thermal_displacements_percent_of_harmonic": 20, "four_phonon_percent_of_heat_carrying_phonons_scattering": 24, "tunnelling_percent_of_conductivity": 20}, "structure": {"cell": {"a": 8.886, "b": 6.689, "c": 5.512, "beta": 103.21}, "sites": [["Ca", "2a", 0, 0, 0], ["In", "4i", 0.3192, 0, 0.5561], ["F", "4i", 0.1883, 0, 0.811], ["F", "4i", 0.438, 0, 0.2683], ["F", "8j", 0.1433, 0.1921, 0.3206]], "relaxed_in": "r²SCAN", "starting_structure": "a calculated one from the Alexandria database"}, "ground_state": {"method": "r²SCAN", "program": "dft", "energy_above_hull_meV_per_atom": 33, "magnetic_order": "none"}, "notes_on_the_results": {"notes": ["The direction of the lowest principal value lies 19° from the normal to a and b.", "The conductivity would be 31% higher without four-phonon scattering, and unchanged in the relaxation-time approximation.", "Our own correction for the longest sound waves, which phono3py's mesh samples poorly, gives 10% of the conductivity.", "The grains' walls are taken to scatter every phonon. The conductivity in grains includes 0.46 W/(m K) of tunnelling, which was calculated again with the walls' scattering added to the modes' widths. The values by axis within one grain include tunnelling.", "Tunnelling isn't calculated again for the mean values without four-phonon scattering and with one isotope of each element, but is held at 0.46 W/(m K).", "By the fitted force constants, the lowest optical mode at Γ is 66 cm⁻¹, with 97% of its kinetic energy on F (46% on F1 and 41% on F3); and the lowest mode of the waves that double the cell, at q = (1, 0, 1/2), is 32 cm⁻¹, with 61% of its kinetic energy on In, 27% on F (18% on F3) and 12% on Ca. Under 40 cm⁻¹ the fit can be off by tens of cm⁻¹, and can hide a weak instability. A mode can be low because its atoms are heavy, so these shares needn't show which atom is held most loosely.", "At 300 K its phonons are strongly damped. Heat then also shifts their frequencies, which is left out, and can change the value by a third or more.", "A separate calculation of its harmonic spectrum, by frozen waves, found no imaginary mode at its own wavevectors."]}, "run_times": {"this_property": ["Drawing of randomly displaced supercells: 2 s on 4 vCPUs (AMD EPYC).", "r²SCAN single point, 34 runs: from 7 s to 27 s (both of those: 55 atoms, 2×2×2 k-mesh) on 16 vCPUs, summing to 5.5 min.", "r²SCAN single point, 98 runs: from 10 s (44 atoms, 4 k-points) to 24 s (55 atoms, 6 k-points) on 4 vCPUs (AMD EPYC), summing to 27 min.", "r²SCAN DFPT permittivity and Born charges with their ground state (11 atoms, 60 k-points, further k-points of its own for the field's response): 11 s on 16 vCPUs (AMD EPYC).", "phono3py and FourPhonon, phonon Boltzmann transport with three-phonon scattering and randomly sampled four-phonon processes, after a fit of force constants to given forces (11 atoms, 630 three-phonon q-points): 7.8 min on 16 vCPUs (AMD EPYC).", "Together these used 5.4 vCPU-hours."]}}